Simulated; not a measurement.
{"formula": "URhGa", "space_group": "P-62m", "property": "altermagnetism and spin splitting", "method": {"name": "r²SCAN", "program": "dft", "known_error": "Its classing of a given order agreed with a second analysis for all 137 antiferromagnets in our tests, so it is as sure as the calculated order and structure."}, "notes": ["The values leave out spin–orbit coupling.", "The remaining notes are on the crystal's structure and ground state.", "A partly filled 5f shell has several states in r²SCAN, and a calculation can end in one that is up to 0.1 eV per atom above the lowest, with another gap and another ranking of the magnetic orders. In our tests, r²SCAN's volumes for metals with moments on uranium ran from 4% too small to 7% too large.", "The moments on uranium are the spins alone, without the orbital moment, which opposes the spin and is usually as large or larger. The real moments on uranium, and their order, may be quite different, and in many such metals they vanish.", "DFT can miss strong correlation in the 5f bands of uranium, so the real states at the Fermi level may be quite different.", "r²SCAN can give a metal moments that are too large, or that the real one lacks, and can choose the wrong order."], "caution": "The crystal's structure or ground state is in some doubt; see the notes after the results.", "values": {"is_altermagnet": false, "largest_spin_moment_within_a_sphere_μB": 1.99}, "structure": {"cell": {"a": 6.96, "c": 4.026}, "sites": [["U", "3f", 0.4205, 0, 0], ["Rh", "1a", 0, 0, 0], ["Rh", "2d", "1/3", "2/3", 0.5], ["Ga", "3g", 0.7624, 0, 0.5]], "relaxed_in": "r²SCAN", "starting_structure": "a calculated one from the Materials Project"}, "ground_state": {"method": "r²SCAN", "program": "dft", "energy_above_hull_meV_per_atom": 0, "magnetic_order": "antiferromagnetic"}, "notes_on_the_results": {"notes": ["In the calculated order, spins are opposed in 2/3 of the U–U pairs at 3.61 Å and in all at 4.03 Å. The real crystal's pattern can be another.", "It isn't an altermagnet, since a translation takes one spin's atoms to the other's, which makes the two spins' bands the same at every k-point. None of the orders that were searched is one.", "The remaining notes are on the crystal's structure and ground state.", "In its magnetic order, a distortion shifts atoms by up to 0.04 Å, which is averaged out in the structure that is given."]}}